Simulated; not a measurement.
{"formula": "CaIr4P3", "space_group": "P4/mmm", "property": "Mössbauer parameters", "of": {"nucleus": "193Ir"}, "method": {"name": "r²SCAN", "program": "dft", "known_error": "These runs use's own PAW data, which differ from the ground state's."}, "notes": ["Spin–orbit coupling is left out, which can move the gradients at and beside Ir. In our tests it moved some heavy elements' by next to nothing, and Bi's in Bi₂Se₃ by over half.", "Where the asymmetry is near 1, the signs and Vzz's axis say little."], "values": {"sites": {"Ir": {"isomer_shift_mm_per_s": -0.85, "quadrupole_splitting_mm_per_s": 0.8, "Vzz_1e21_V_per_m2": 4.67, "asymmetry": 0.84, "Vzz_axis": "at right angles to c"}}}, "structure": {"cell": {"a": 3.986, "c": 7.674}, "sites": [["Ca", "1a", 0, 0, 0], ["Ir", "4i", 0, 0.5, 0.3141], ["P", "1b", 0, 0, 0.5], ["P", "2h", 0.5, 0.5, 0.1574]], "relaxed_in": "r²SCAN", "starting_structure": "a calculated one from the Alexandria database"}, "ground_state": {"method": "r²SCAN", "program": "dft", "energy_above_hull_meV_per_atom": 68, "magnetic_order": "none"}, "notes_on_the_results": {"notes": ["The parameters are for atoms at rest. Velocities are for the γ ray of 73 keV. The splitting has the sign of eQVzz, for the ground level's tabulated quadrupole moment Q of +751 mb (Stone, IAEA, INDC(NDS)-0833, 2021).", "At Ir, a coarser mesh of k-points changes the quadrupole splitting by 0.06 mm/s.", "By Löwdin's projections in the DFT code, Ir's d orbitals hold 8.11 electrons, and dxy + dx²−y² − (dxz + dyz)/2 − dz² is +0.06, with z along the axis of Vzz. These counts move charge from anions to cations, so they compare only between sites with like neighbours, and to about 0.03 electron. A positive imbalance makes Vzz more positive, but uneven p orbitals, which aren't counted, often outweigh it.", "The isomer shift is against Ir metal, from the density at the nucleus by a straight line that is fitted to the measured shifts of 7 sites. So few sites make the known error itself unsure, and five of them are complex ions, which we calculated in salts of our own choice."]}, "run_times": {"this_property": ["r²SCAN single point with electric field gradients (8 atoms, 3,150 k-points): 92 s on 4 vCPUs (Intel Xeon).", "r²SCAN single point with electric field gradients on a coarser k-mesh as a check (8 atoms, 1,452 k-points): 17 s on 4 vCPUs (Intel Xeon).", "r²SCAN single point (8 atoms, 810 k-points): 17 s on 4 vCPUs (AMD EPYC).", "Together these used 8.4 vCPU-minutes."]}}